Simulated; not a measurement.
{"material": "amorphous P₀.₉Ti₀.₁O₂.₄₅ on Ge₇Sn", "family": "amorphous insulators on silicon, germanium and other cubic channels", "design": {"channel": "Ge7Sn", "host": "P", "guest": "Ti", "share": 0.1, "nitrogen": 0}, "what": "one cell of amorphous P₀.₉Ti₀.₁O₂.₄₅", "formula": "Ti3O76P28", "method": "Quenched from the melt with the learned potential PET-MAD, which also gave the vibrations, and relaxed with its cell in r²SCAN (our DFT code). The gap with vibrations is from one snapshot, so its difference from the gap at rest is noisy. A gap is at Γ. It passes over one filled level for every 20 anions, and up to as many empty ones that are spread over fewer than ten atoms. The optical permittivity is from r²SCAN in VASP.", "check_against_measurements": {"summary": "This method failed its check, against internal photoemission from one group on 12 channels and photoemission from seven groups on silicon. Between channels, a change in the insulator's conduction edge over the channel's valence edge was 0.68 eV off (root mean square), where 0.5 was allowed and predicting no change gives 0.70. A change of insulator was 0.69 eV off for electrons, against 0.64, and 0.87 for holes, against 0.92. Without silica, both were about twice as far off as predicting no change. Against internal photoemission, the conduction edges of insulators other than silica lay 0.5 eV too low on silicon, on average, and 0.5 eV too high on germanium. Barriers for holes were 0.7 eV too high on average, and Al₂O₃'s and HfO₂'s on silicon 0.9 to 2.3 eV too high. Nine of the alloy channels weren't compared, SiGe among them. The channel's gap, which the barrier for electrons subtracts, is unchecked, as are the density, the permittivity and the bonds.", "properties": {}}, "caveats": ["By our own rule, a cell is partly crystallised if its cations' strongest Bragg peak is over half a perfect crystal's. Glassy ones have 0.15 to 0.4 of it, and some lie between.", "The hybrid's gaps of these glasses can miss those of real films by about 2 eV either way. Silica's is 9.9 eV against a measured 8.9 (Afanas'ev and Stesmans, 2000)."], "quench_ps": 14.4, "partly_crystallised": false, "density_g_cm3": 1.752, "optical_permittivity_zz": 2.036, "gap_ev": {"r2scan": 3.249, "hse06": 4.552, "dielectric_dependent_pbe0": 7.863, "dielectric_dependent_pbe0_with_vibrations": 7.562}, "cations": {"P": {"anions_around": 3.964, "median_bond_angstrom": 1.564}, "Ti": {"anions_around": 5.667, "median_bond_angstrom": 1.911}}, "largest_force_left_ev_angstrom": 0.3, "structure_from_learned_potential": {"lattice_angstrom": [[12.816, 0.0, 0.0], [0.0, 12.816, 0.0], [0.0, 0.0, 12.816]], "sites_fractional": [["O", 0.8768, 0.8516, 0.8722], ["O", 0.6161, 0.1375, 0.3945], ["O", 0.5807, 0.0744, 0.7468], ["O", 0.9683, 0.1808, 0.4222], ["O", 0.0508, 0.6656, 0.5385], ["O", 0.6821, 0.7729, 0.5844], ["P", 0.8887, 0.4889, 0.4705], ["P", 0.4285, 0.0088, 0.1816], ["P", 0.5939, 0.1621, 0.1397], ["P", 0.942, 0.0936, 0.3538], ["P", 0.3894, 0.1089, 0.6029], ["P", 0.5078, 0.4126, 0.461], ["P", 0.8801, 0.4369, 0.8315], ["O", 0.9964, 0.8721, 0.5848], ["O", 0.5798, 0.2815, 0.1668], ["O", 0.9376, 0.7142, 0.108], ["P", 0.9937, 0.9737, 0.5361], ["O", 0.798, 0.3944, 0.4783], ["O", 0.7596, 0.7944, 0.1057], ["P", 0.8205, 0.6898, 0.0814], ["O", 0.2636, 0.3994, 0.3436], ["O", 0.2101, 0.7936, 0.879], ["O", 0.0584, 0.8922, 0.8152], ["P", 0.5161, 0.5607, 0.2877], ["O", 0.1249, 0.7365, 0.7149], ["O", 0.0265, 0.7113, 0.884], ["O", 0.3876, 0.8451, 0.8017], ["O", 0.5001, 0.111, 0.2018], ["O", 0.8482, 0.3677, 0.9146], ["O", 0.4684, 0.0898, 0.5031], ["O", 0.9163, 0.019, 0.7859], ["P", 0.2091, 0.0146, 0.4953], ["O", 0.9146, 0.667, 0.2929], ["P", 0.5908, 0.0839, 0.5069], ["O", 0.6381, 0.9827, 0.5223], ["O", 0.4507, 0.01, 0.9018], ["O", 0.961, 0.393, 0.7533], ["O", 0.0986, 0.0402, 0.5482], ["P", 0.4879, 0.3677, 0.1533], ["O", 0.6168, 0.3734, 0.4077], ["O", 0.8908, 0.8524, 0.2372], ["O", 0.5393, 0.4527, 0.2237], ["O", 0.437, 0.3217, 0.4145], ["P", 0.7672, 0.846, 0.2228], ["O", 0.913, 0.4901, 0.5939], ["O", 0.9578, 0.0753, 0.2433], ["O", 0.6113, 0.131, 0.0332], ["O", 0.9625, 0.9822, 0.4199], ["P", 0.7334, 0.3789, 0.3775], ["O", 0.4092, 0.2079, 0.6529], ["O", 0.7329, 0.7578, 0.297], ["P", 0.2521, 0.1123, 0.2881], ["O", 0.5132, 0.4199, 0.5727], ["O", 0.3688, 0.6816, 0.9192], ["Ti", 0.7735, 0.6177, 0.3072], ["O", 0.3717, 0.0413, 0.0775], ["O", 0.4796, 0.9091, 0.1884], ["O", 0.6292, 0.173, 0.5832], ["O", 0.6925, 0.1398, 0.2148], ["O", 0.9799, 0.9926, 0.973], ["O", 0.3465, 0.8707, 0.988], ["P", 0.9678, 0.7525, 0.2278], ["O", 0.3432, 0.0287, 0.2696], ["O", 0.4598, 0.3912, 0.0472], ["O", 0.8026, 0.0795, 0.3715], ["O", 0.7412, 0.7437, 0.7715], ["O", 0.0767, 0.7783, 0.2374], ["P", 0.6917, 0.8169, 0.6878], ["P", 0.839, 0.0172, 0.6931], ["P", 0.0165, 0.4527, 0.6507], ["Ti", 0.8665, 0.7114, 0.8325], ["O", 0.7777, 0.6047, 0.1509], ["O", 0.712, 0.944, 0.2278], ["P", 0.1043, 0.7788, 0.8282], ["O", 0.5978, 0.868, 0.7424], ["O", 0.0572, 0.5556, 0.7038], ["P", 0.3423, 0.3203, 0.3323], ["O", 0.1901, 0.0586, 0.3804], ["P", 0.7193, 0.1493, 0.3311], ["O", 0.2462, 0.9087, 0.5032], ["O", 0.9058, 0.0457, 0.5955], ["O", 0.4397, 0.6265, 0.2382], ["P", 0.9581, 0.9396, 0.8765], ["O", 0.9332, 0.7051, 0.7008], ["O", 0.8179, 0.5828, 0.4478], ["P", 0.6487, 0.1631, 0.7094], ["O", 0.9756, 0.4612, 0.4045], ["O", 0.7683, 0.1117, 0.7065], ["O", 0.8512, 0.5457, 0.8105], ["O", 0.6248, 0.596, 0.3173], ["O", 0.7575, 0.264, 0.3425], ["O", 0.3995, 0.0062, 0.6652], ["O", 0.2524, 0.0353, 0.9196], ["Ti", 0.4839, 0.956, 0.7722], ["O", 0.4741, 0.5109, 0.3975], ["O", 0.7624, 0.4518, 0.2932], ["O", 0.1926, 0.1446, 0.1988], ["P", 0.3382, 0.7872, 0.8955], ["P", 0.0372, 0.6717, 0.6501], ["P", 0.3473, 0.9944, 0.9649], ["O", 0.0878, 0.381, 0.6029], ["O", 0.2791, 0.1033, 0.5461], ["O", 0.3132, 0.2016, 0.3502], ["O", 0.7822, 0.9144, 0.6852], ["O", 0.3981, 0.3149, 0.2213], ["O", 0.6582, 0.2647, 0.7569], ["O", 0.8143, 0.6671, 0.9665]]}, "structure_after_r2scan": {"lattice_angstrom": [[11.679, -0.759, 0.275], [-0.759, 13.379, 0.279], [0.275, 0.279, 13.567]], "sites_fractional": [["O", 0.8699, 0.8811, 0.8778], ["O", 0.6534, 0.1306, 0.3904], ["O", 0.6031, 0.066, 0.7229], ["O", 0.092, 0.1558, 0.4062], ["O", 0.0497, 0.7024, 0.5949], ["O", 0.6554, 0.7436, 0.6194], ["P", 0.8402, 0.523, 0.502], ["P", 0.4932, 0.0168, 0.1465], ["P", 0.6745, 0.1893, 0.1426], ["P", 0.0044, 0.1143, 0.3404], ["P", 0.3964, 0.0854, 0.577], ["P", 0.4509, 0.3877, 0.4271], ["P", 0.784, 0.4766, 0.8735], ["O", 0.9171, 0.8314, 0.4808], ["O", 0.6415, 0.2979, 0.1653], ["O", 0.9219, 0.7397, 0.1224], ["P", 0.9738, 0.9334, 0.4769], ["O", 0.7423, 0.4204, 0.4943], ["O", 0.7452, 0.8263, 0.1477], ["P", 0.7868, 0.7258, 0.1106], ["O", 0.2319, 0.295, 0.2586], ["O", 0.1977, 0.7733, 0.9318], ["O", 0.0829, 0.8923, 0.8433], ["P", 0.4911, 0.5335, 0.2589], ["O", 0.118, 0.728, 0.7704], ["O", 0.9848, 0.7268, 0.9217], ["O", 0.3533, 0.8677, 0.8202], ["O", 0.5651, 0.1166, 0.1853], ["O", 0.7383, 0.4094, 0.9548], ["O", 0.4969, 0.0538, 0.5006], ["O", 0.9649, 0.9818, 0.7315], ["P", 0.2351, 0.9483, 0.4754], ["O", 0.9037, 0.672, 0.2962], ["P", 0.6312, 0.0691, 0.4965], ["O", 0.6875, 0.9795, 0.5088], ["O", 0.4749, 0.0221, 0.8896], ["O", 0.8394, 0.4309, 0.7834], ["O", 0.1042, 0.9496, 0.5078], ["P", 0.5227, 0.3474, 0.1504], ["O", 0.5785, 0.356, 0.3894], ["O", 0.9068, 0.8561, 0.2577], ["O", 0.5558, 0.4507, 0.1978], ["O", 0.3722, 0.2872, 0.4052], ["P", 0.771, 0.8608, 0.2593], ["O", 0.8356, 0.5256, 0.6214], ["O", 0.9918, 0.1229, 0.2348], ["O", 0.7214, 0.1718, 0.0462], ["O", 0.9655, 0.9961, 0.3805], ["P", 0.7094, 0.3956, 0.3878], ["O", 0.4158, 0.1908, 0.5984], ["O", 0.7182, 0.7682, 0.3251], ["P", 0.2848, 0.0365, 0.2664], ["O", 0.4509, 0.4226, 0.5258], ["O", 0.4041, 0.7367, 0.9517], ["Ti", 0.7443, 0.6332, 0.3258], ["O", 0.4245, 0.0655, 0.0629], ["O", 0.5558, 0.9348, 0.1205], ["O", 0.6744, 0.1575, 0.5654], ["O", 0.7636, 0.1781, 0.2298], ["O", 0.9962, 0.0494, 0.9038], ["O", 0.3363, 0.9056, 0.9979], ["P", 0.9706, 0.7595, 0.2329], ["O", 0.4033, 0.9931, 0.2383], ["O", 0.4805, 0.3445, 0.0523], ["O", 0.8709, 0.1529, 0.3887], ["O", 0.6981, 0.7624, 0.8026], ["O", 0.0945, 0.7793, 0.2321], ["P", 0.6644, 0.8081, 0.7021], ["P", 0.8634, 0.9907, 0.6634], ["P", 0.9251, 0.4779, 0.689], ["Ti", 0.8258, 0.741, 0.8695], ["O", 0.7322, 0.6377, 0.1749], ["O", 0.7372, 0.9589, 0.2787], ["P", 0.0923, 0.7784, 0.8699], ["O", 0.5648, 0.8678, 0.7306], ["O", 0.9918, 0.5716, 0.7374], ["P", 0.33, 0.2547, 0.2977], ["O", 0.2374, 0.9665, 0.3589], ["P", 0.7682, 0.1861, 0.3421], ["O", 0.289, 0.8629, 0.5093], ["O", 0.9212, 0.0041, 0.5594], ["O", 0.421, 0.5893, 0.1978], ["P", 0.9751, 0.9586, 0.8511], ["O", 0.9111, 0.7359, 0.7418], ["O", 0.7721, 0.6053, 0.4636], ["P", 0.6966, 0.1468, 0.683], ["O", 0.951, 0.5073, 0.4584], ["O", 0.8147, 0.09, 0.6819], ["O", 0.7899, 0.5866, 0.8629], ["O", 0.5831, 0.5842, 0.3229], ["O", 0.7692, 0.2998, 0.3626], ["O", 0.388, 0.0057, 0.6632], ["O", 0.2751, 0.0743, 0.9314], ["Ti", 0.4745, 0.9653, 0.766], ["O", 0.4161, 0.4568, 0.3395], ["O", 0.753, 0.4765, 0.3138], ["O", 0.2081, 0.0427, 0.187], ["P", 0.3361, 0.8155, 0.9244], ["P", 0.0141, 0.6894, 0.6981], ["P", 0.3694, 0.0231, 0.9641], ["O", 0.9892, 0.4012, 0.6523], ["O", 0.2874, 0.0549, 0.5139], ["O", 0.3316, 0.1374, 0.3176], ["O", 0.775, 0.8999, 0.6817], ["O", 0.4488, 0.2781, 0.2341], ["O", 0.7209, 0.2444, 0.7235], ["O", 0.765, 0.7209, 0.0021]]}, "run_times": ["r²SCAN and HSE06 on the channel's crystal in our DFT code (8 atoms): 55 s on 16 vCPUs (Intel Xeon).", "melt, quench and vibrations of the glass with PET-MAD, 6 runs (107 atoms): 1,112 to 1,223 s each on 4 vCPUs (Intel Xeon).", "r²SCAN relaxation of the glass in our DFT code, 6 runs (107 atoms): 499 to 1,211 s each on 16 vCPUs (AMD EPYC, Intel Xeon).", "levels of the glass in our DFT code, once with HSE06 and twice with dielectric-dependent PBE0, 6 runs (107 atoms): 245 to 419 s each on 16 vCPUs (AMD EPYC, Intel Xeon).", "melt and quench of the insulator on the channel with PET-MAD, 10 runs (242 atoms): 540 to 1,627 s each on 16 vCPUs (AMD EPYC, Intel Xeon).", "r²SCAN relaxation of the stack in our DFT code, 10 runs (242 atoms): 403 to 957 s each on 16 vCPUs (AMD EPYC, Intel Xeon)."]}